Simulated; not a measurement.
{"formula": "BaNi2As4", "space_group": "I4/mmm", "property": "relaxed structure and formation energy", "method": {"name": "r²SCAN", "program": "dft", "known_error": "On compounds other than oxides and halides in our tests, it missed measured formation enthalpies by 0.06 eV per atom and volumes by 1.6% on average. Its competing phases and elements may have used any of our builds. Put on one zero, their energies agreed within 0.13 meV per atom in nine of ten, but about one magnetic run in fifty ended in another state."}, "notes": ["A learned potential took the relaxation's first steps, and DFT finished it. No distortion of lower symmetry was looked for, except any that an order of spins or orbitals brings, so the crystal may be unstable against one.", "The hull is built from a list of measured and predicted phases of these elements, in the same method. Most of those were relaxed by a learned potential and then loosely by DFT, which in a few left the potential's cell as it was.", "In our tests the cohesive energies of 22 transition metals missed by 0.4 eV per atom on average, and a compound carries its elements' errors in proportion.", "The states at the Fermi level are averaged over about 0.1 eV.", "The formation energy is relative to bcc Ba, ferromagnetic fcc Ni and black As (not its usual form)."], "structure": {"cell": {"a": 7.018, "c": 5.991}, "sites": [["Ba", "2a", 0, 0, 0], ["Ni", "4d", 0, 0.5, 0.25], ["As", "8j", 0.2471, 0.5, 0]], "relaxed_in": "r²SCAN", "before_relaxation": {"source": "a guess, made by putting other elements into another crystal's structure, and relaxing or resizing it with learned potentials", "space_group": "I4/mmm", "cell": {"a": 6.958, "c": 6.095}, "sites": [["Ba", "2a", 0, 0, 0], ["Ni", "4d", 0, 0.5, 0.25], ["As", "8j", 0.2446, 0.5, 0]]}}, "values": {"formation_energy_eV_per_atom": -0.538, "energy_above_hull_meV_per_atom": 61, "cohesive_energy_eV_per_atom": 3.8, "band_gap_eV": 0.0, "states_at_fermi_level_per_eV_per_atom": 0.39, "unenhanced_sommerfeld_coefficient_mJ_per_K2_per_mol_of_atoms": 0.92, "density_g_per_cm3": 6.24, "volume_Å3_per_atom": 21.07, "magnetic_order": "none", "dimensions_of_bonding": 3, "is_polar": false, "nearest_neighbours_Å": {"Ni–As": 2.29, "Ba–As": 3.48}, "neighbours": {"Ba": "16 As (8 at 3.48 and 8 at 3.91 Å) and 8 Ni at 3.82 Å", "Ni": "4 As at 2.29 Å [NiAs₄ tetrahedron, angles 98 to 115°]", "As": "2 Ni at 2.29 Å, 2 As at 2.51 Å and 4 Ba (2 at 3.48 and 2 at 3.91 Å)"}, "shortest_distances_of_other_pairs_Å": {"Ni–Ni": 3.0}, "lowest_mixture_of_other_formulas": [{"formula": "NiAs2", "space_group": "Pnnm", "share_of_atoms": 0.498, "formation_energy_eV_per_atom": -0.28, "structure_is_from": "the Materials Project"}, {"formula": "Ba3As4", "space_group": "Fdd2", "share_of_atoms": 0.302, "formation_energy_eV_per_atom": -1.203, "structure_is_by_analogy": true}, {"formula": "BaNi9As5", "space_group": "P6_3/mmc", "share_of_atoms": 0.199, "formation_energy_eV_per_atom": -0.484, "structure_is_from": "the Materials Project"}], "energy_above_that_mixture_meV_per_atom": 61}, "notes_on_the_results": {"notes": ["Through its 16 As, Ba shares faces with 10 Ba and 8 Ni, edges with 4 Ba, and corners with 8 Ni. Through its 4 As, Ni shares faces with 4 Ba, edges with 2 Ni, and corners with 4 Ba.", "Another structure of this formula, one built by analogy with a form of BaNi₂P₄, in space group Immm, lies 7 meV per atom below the crystal. That structure has a formation energy of −0.546 eV per atom and 21.0 Å³ per atom, and is listed with 7 atoms in its primitive cell. On its own mesh of k-points, that structure's gap is zero in r²SCAN.", "The relaxed crystal is itself among the listed phases, one built by analogy with a form of BaNi₂P₄.", "No lower state came from starting with parallel or opposed spins."]}, "run_times": {"relaxation_and_ground_state": ["The learned potential PET-OMat, first guess at the structure, which DFT may not use (7 atoms): 10 s on 4 vCPUs (AMD EPYC).", "r²SCAN single point, 10 runs: from 8 s (7 atoms, 6×6×6 k-mesh, light settings) to 36 s (14 atoms, 108 k-points, spin-polarised, light settings) on 4 vCPUs (Intel Xeon), summing to 3.0 min.", "r²SCAN single point (14 atoms, 108 k-points, spin-polarised, light settings): 12 s on 16 vCPUs (Intel Xeon).", "r²SCAN relaxation (7 atoms, 256 k-points, 5 steps): 24 s on 4 vCPUs (Intel Xeon).", "r²SCAN single point with band energies (7 atoms, 7×7×7 k-mesh, bands at 149 k-points): 32 s on 4 vCPUs (Intel Xeon).", "Together these used 20 vCPU-minutes."]}}